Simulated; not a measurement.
{"material": "amorphous Al₀.₉Nb₀.₁O₁.₆ on GaN", "family": "amorphous insulators on GaN and silicon carbide", "design": {"channel": "GaN", "host": "Al", "guest": "Nb", "share": 0.1, "nitrogen": 0}, "what": "band alignment of amorphous Al₀.₉Nb₀.₁O₁.₆ on GaN(0001)", "method": "The line-up is the mean of 10 stacks in r²SCAN, and the insulator's edges are the median of 6 vibrating cells in dielectric-dependent PBE0. All were quenched with the learned potential PET-MAD. The channel's edges are HSE06's, with spin–orbit coupling. The code is our DFT code, but for the channel's lattice and spin–orbit shift and the permittivity, which are VASP's. The interfaces are abrupt, with no interlayer. A stack has a gap if r²SCAN gives it over 0.3 eV at its one k-point. The others are averaged in, and the barriers are unsound if they are the majority. VASP is version 6.6.1, in our patched build r9 for the channel, and our patched build r10 for the permittivity. Stacks and cells of the glass are tested by their structures, with limits of our own, and those that fail are left out of the means. A stack fails if no chain of bonds leads through its insulator, if it holds a molecule of N₂, or if it partly crystallised. A cell of the glass fails for either of the last two reasons, and also counts as partly crystallised if neighbouring cations' bond-order vectors q₆ overlap by over 0.5 on average. One with a bond between two anions is also run in r²SCAN on 2×2×2 k-points, and fails unless it has a gap of at least 0.5 eV there. Any that fail several tests are counted under only one. The method's own check against measurements was made without these tests. In 1 of the 6 cells of the glass that count, the conduction edge passes over a different number of empty levels in the snapshot than at rest, so its shift with the vibrations is partly a change of level. PET-MAD gives forces in two ways, as the gradient of its energy and by a quicker direct prediction, which needn't agree with it. The glass alone was quenched with the gradient. The stacks, and the glasses in the method's own check against measurements, were quenched with the direct forces. On average, the middles of the stacks' films are 96% as dense as the glass. The optical permittivity is from r²SCAN in VASP.", "check_against_measurements": {"summary": "Barriers for holes were compared with 18 photoemission values from three groups, mostly of simple oxides on GaN. A change of insulator within one group's values was 0.63 eV off, against 1.03 eV for predicting no change, but among the metal oxides alone it was hardly better than predicting no change. Barriers for electrons failed the same check (1.6 eV off, no better than no change), and oxynitrides, the interface's own dipole and the other properties are unchecked.", "properties": {"barrier for holes": {"bar": "missed, with an error in a change of 0.63 eV, where 0.5 was allowed and predicting no change gives 1.03", "least_change_taken_as_resolved": "0.65 eV"}}, "failed": {"barrier for electrons": "an error in a change of 1.63 eV, against a bar of 0.50 and 1.60 for predicting no change"}}, "known_limit": "Against 12 measured cases on GaN and SiC, ten of this method's conduction edges were within about 0.8 eV, as often high as low. MgO's was about 3 eV too low, and that of an oxide of Al and Ti 1.5 eV too high. So a change in the barrier for electrons between insulators was no better than predicting none.", "caveats": ["By our own rule, a cell is partly crystallised if its cations' strongest Bragg peak is over half a perfect crystal's. Glassy ones have 0.15 to 0.4 of it, and some lie between.", "The hybrid's gaps of these glasses can miss those of real films by about 2 eV either way. Silica's is 9.9 eV against a measured 8.9 (Afanas'ev and Stesmans, 2000), and MgO's barriers on GaN are 2.3 eV for holes and 0.1 for electrons, against a measured 1.2 and 2.8 (Supardan and colleagues, 2019)."], "against_photoemission": "This very pair wasn't compared. In the check's Al₂O₃ on GaN, the insulator's conduction edge over the channel's valence edge is 0.13 eV above the median of 3 series of measurements (whose values span 0.8 eV), and the barrier for holes is within 0.1 eV of the median of 2 series of measurements (whose values span 0.8 eV). This design may miss by another amount.", "percent_of_stacks_with_a_gap": 100.0, "channel_gap_ev": 3.154, "values": {"electron_barrier_ev": 2.502, "hole_barrier_ev": 1.397, "insulator_gap_ev": 7.053, "density_g_cm3": 3.175, "optical_permittivity": 2.882}, "standard_errors_of_sampling": {"electron_barrier_ev": 0.138, "hole_barrier_ev": 0.121, "insulator_gap_ev": 0.135, "density_g_cm3": 0.031, "optical_permittivity": 0.028}, "tests_of_the_structures": {"stacks": {"calculated": 10, "passed": 10}, "cells_of_the_glass": {"calculated": 6, "passed": 6}}, "definitions": "The barrier for holes is the channel's valence edge less the insulator's, and that for electrons is the insulator's conduction edge less the channel's. By our own rule, the glass's valence edge passes over one filled level for every 20 anions, which in oxides usually puts it 0.2 to 0.7 eV under the highest, and with nitrogen can put it further. Its conduction edge passes over up to as many empty levels that are spread over fewer than ten atoms.", "run_times": ["r²SCAN and HSE06 on the channel's crystal in our DFT code (4 atoms): 11 s on 16 vCPUs (Intel Xeon).", "melt and quench of the insulator on the channel with PET-MAD, 10 runs (302 atoms): 1,630 to 3,047 s each on 16 vCPUs (AMD EPYC).", "r²SCAN relaxation of the stack in our DFT code, 10 runs (392 atoms): 337 to 1,024 s each on 16 vCPUs (AMD EPYC, Intel Xeon).", "melt, quench and vibrations of the glass with PET-MAD, on its energy's gradient, 6 runs (120 atoms): 4,209 to 6,207 s each on 4 vCPUs (AMD EPYC).", "r²SCAN relaxation of the glass in our DFT code, 6 runs (120 atoms): 85 to 287 s each on 16 vCPUs (AMD EPYC, Intel Xeon).", "levels of the glass in our DFT code, once with HSE06 and twice with dielectric-dependent PBE0, 6 runs (120 atoms): 135 to 245 s each on 16 vCPUs (AMD EPYC)."]}